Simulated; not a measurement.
{"formula": "C12H15N3O", "space_group": "P-1", "property": "Bader charges", "method": {"name": "r²SCAN+rVV10, with Bader's analysis of the density", "program": "our DFT code", "known_error": "In our tests on over 100 crystals, our DFT code's and VASP's mean charges of an element differed by 0.01 e in the median, and by about 0.3 e at most, in perchlorates, where our DFT code's match a calculation with all the electrons."}, "notes": ["Sites are numbered by element in the order of the structure's list, and are given only where an element's atoms differ by 0.05 e or more.", "A Bader charge is not an oxidation state: in a salt it's usually smaller, and in an alloy it also counts how the atoms share the space.", "Our own script averages the atoms' charges, and gives any maximum of the density on a bond between two like atoms of a non-metal or metalloid to those atoms.", "The remaining notes are on the crystal's structure and ground state.", "In a crystal of molecules, the gap in r²SCAN+rVV10 was typically 35 to 45% narrower than by G₀W₀ in our tests."], "values": {"mean_charges_e": {"C": 0.23, "H": 0.1, "O": -1.27, "N": -1.01}, "charges_of_unlike_sites_e": {"C1": -0.05, "C2": -0.05, "C3": 0.36, "C4": 2.01, "C5": -0.02, "C6": -0.02, "C7": -0.01, "C8": -0.02, "C9": -0.06, "C10": 0.66, "C11": -0.05, "C12": -0.01, "H1": 0.07, "H2": 0.04, "H3": 0.03, "H4": 0.04, "H5": 0.05, "H6": 0.08, "H7": 0.52, "H8": 0.01, "H9": 0.01, "H10": 0.05, "H11": 0.47, "H12": 0.05, "H13": 0.03, "H14": 0.07, "H15": 0.03, "N1": -0.88, "N2": -1.33, "N3": -0.83}, "mean_basin_volumes_Å3": {"C": 9.4, "H": 6.2, "O": 16.9, "N": 13.3}}, "structure": {"cell": {"a": 5.931, "b": 6.56, "c": 14.028, "alpha": 96.96, "beta": 90.91, "gamma": 100.57}, "sites": [["C", "2i", -0.0138, 0.2232, 0.1229], ["C", "2i", 0.0561, 0.8658, 0.7927], ["C", "2i", 0.0508, 0.9129, 0.3318], ["C", "2i", 0.0761, 0.7967, 0.5652], ["C", "2i", 0.0785, 0.3141, 0.6921], ["C", "2i", 0.0967, 0.0209, 0.2427], ["C", "2i", 0.1826, 0.2043, 0.0716], ["C", "2i", 0.2262, 0.3049, 0.9815], ["C", "2i", 0.2928, 0.0007, 0.1919], ["C", "2i", 0.3214, 0.2922, 0.6721], ["C", "2i", 0.3356, 0.0923, 0.108], ["C", "2i", 0.5214, 0.4589, 0.7023], ["H", "2i", 0.0255, 0.4181, 0.6439], ["H", "2i", 0.0563, 0.3811, 0.7656], ["H", "2i", 0.1357, 0.6902, 0.9037], ["H", "2i", 0.0733, 0.2684, 0.9335], ["H", "2i", 0.2094, 0.8459, 0.7541], ["H", "2i", 0.2115, 0.9236, 0.3726], ["H", "2i", 0.224, 0.5694, 0.4956], ["H", "2i", 0.2708, 0.4752, 0.9982], ["H", "2i", 0.367, 0.2522, 0.9424], ["H", "2i", 0.3205, 0.5817, 0.3253], ["H", "2i", 0.4143, 0.8089, 0.5313], ["H", "2i", 0.4152, 0.9156, 0.2193], ["H", "2i", 0.4924, 0.0785, 0.071], ["H", "2i", 0.5, 0.6047, 0.6761], ["H", "2i", 0.4618, 0.5087, 0.2191], ["O", "2i", 0.1234, 0.305, 0.4388], ["N", "2i", 0.1165, 0.9997, 0.6076], ["N", "2i", 0.2571, 0.7185, 0.5305], ["N", "2i", 0.3364, 0.1167, 0.6231]], "relaxed_in": "r²SCAN+rVV10", "starting_structure": "a measured one from the Crystallography Open Database"}, "ground_state": {"method": "r²SCAN+rVV10", "program": "our DFT code", "energy_above_hull_meV_per_atom": 154, "magnetic_order": "none"}, "notes_on_the_results": {"notes": ["The remaining notes are on the crystal's structure and ground state.", "Its volume ends 8% smaller than in the measured structure from which it began. The calculation leaves out thermal and zero-point expansion."]}, "run_times": {"this_property": ["Our DFT code, r²SCAN+rVV10 single point with Bader charges (62 atoms, 80 k-points): 30 s on 16 vCPUs (AMD EPYC)."]}}